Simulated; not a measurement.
{"title": "A matched pair for the selective deposition of HfO₂: Hf(NEtMe)₄, with Hacac as the inhibitor, on Cu(111) and on SiO₂", "precursor": "Hf(NEtMe)₄ [tetrakis(ethylmethylamido)hafnium]", "inhibitor": "Hacac [acetylacetone (enol)]", "co-reactant": "H₂O [water]", "series": ["Selective deposition: each precursor, after Hacac [acetylacetone (enol)], on two surfaces. The first is bare Cu(111), and the second is amorphous SiO₂ with 4.1 OH per nm²", "Selective deposition: Hf(NEtMe)₄ [tetrakis(ethylmethylamido)hafnium], after each inhibitor, on two surfaces. The first is bare Cu(111), and the second is amorphous SiO₂ with 4.1 OH per nm²"], "method": "Plane-wave PAW DFT, on periodic slabs. Learned potentials quenched any glass and proposed the poses and paths, and r²SCAN+rVV10 refined the lowest, so it gives the structures, bond lengths and charges. The other functionals' energies are single points on those structures, with hybrids only where the slab has a gap. A lower pose or path may exist, and only a few sorts of first reaction were searched. On a layer those were up to three sorts at what is left of the surface, and one attack on the inhibitor.", "known_errors": "Such calculations failed our test of whether they predict a measured selectivity. A kinetic rule, which we fixed beforehand, turned their energies into a call of growth on one surface, on the other, or with no selectivity. It was right for 22 of 50 published cases (44%), where always saying “no selectivity” is right for 25. Of the 25 selective cases it got 6 and had 3 backwards, and it called 9 of the other 25 selective. Where all the functionals agreed it was right for 19 of 38. On 24 further cases it got 11, as does that same guess. This tests the slabs, the energies and that rule together, and says nothing of any one energy's accuracy. The simpler comparisons of rates that are given here weren't tested themselves, and neither they nor the methods' agreement should be read as a forecast of whether or where a film grows. Each surface is one small, ideal patch, which is taken to stay as it is. A rate is that of the most reactive site that was found, however scarce, so a face with few such sites can seem as reactive as one with many. Steps, grain boundaries, dirt, later reactions, the precursor's decomposition in the gas and the growth of nuclei are left out, so a ratio of first steps' rates isn't a film's selectivity. This method's transition states missed our check against measurements: r²SCAN+rVV10 put 18 of 19, mostly of small molecules on silicon and metals, lower against the gas than experiments do, and was off by 0.38 eV on average (76% of their mean size, or 3.7 decades in a rate at 250 °C), and rev-vdW-DF2 by 0.30 eV (59%). A second check judged r²SCAN+rVV10's mean errors by pass marks that we fixed beforehand. Its measurements are mostly of small molecules, and its desorptions mostly of weakly bound ones, near 200 K. The 55 free-energy barriers to desorption from metals were 22% off, mostly too high, which passes, but is no better than guessing one value for all (rev-vdW-DF2 was 30% off, mostly too low, and misses). Without Au and Ag r²SCAN+rVV10's error is 32%, which would miss. The 31 on bare oxides and graphite were 18% off, which passes (rev-vdW-DF2 was 29% off, and misses). The 20 prefactors of desorption were 1.5 decades off, mostly too high, which only just passes, but is no better than guessing one value for all. The 16 free-energy barriers to a first reaction on metals were 26% off, mostly too low, which misses (rev-vdW-DF2 was 26% off, mostly too low, and misses). The 14 free-energy barriers to a layer's decomposition on metals were 51% off, mostly too high, which misses, and is no better than guessing one value for all (rev-vdW-DF2 was 50% off, and misses). The worst was four times too high, in a perfect layer that left its fragments no free site, and 3 more layers gave no value. The 10 chances that a precursor reacts at a collision were 4.2 decades off, too high in 8, which misses, and is no better than guessing one value for all (rev-vdW-DF2 was 4.0 decades off, too high in 8, and misses). About half of those references are our estimates from the dose that saturates a face, whereas the calculation is for its best site. The 12 chances that H₂ or CH₄ reacts at a collision with a metal were 1.6 decades off, too high in 12, which passes (rev-vdW-DF2 was 1.0 decades off, too high in 10, and passes). The 43 full layers' densities were 27% off, which misses. On metals the outcome was right for 42 of 43 molecules that react on heating, and 18 of 27 that leave whole, which misses. Another 5 of its slowest cases hadn't ended. No rate was checked for a precursor of Mo, Ru or Hf, on a native oxide, or for any precursor on a layer. The SiO₂ slab isn't in its lowest form. The values here count from the slab as it was prepared, unless they say otherwise.", "definitions": "Energies are electronic ones, in eV, with no zero-point term. A binding energy, a top and a reaction energy count from the surface and the molecule apart, and are negative where they lie lower. A reaction's top is its highest saddle, or what stands in for one, and its products may lie higher still. Its barrier is that top above the whole molecule's bound state, as it's given. No barrier was searched between that state and the gas or a path's start, so the desorption barrier is taken as the binding's size. A reaction's values are those of the site where its path was followed, and its product may lie lower at another. A table of the fastest reaction's rates takes each method's own fastest at each temperature. But on a layer each reaction's way in from the gas was followed too, and gives the top where it's the harder step. A layer's loss counts from the intact layer, with any co-reactant apart. It's that of one of the better-held molecules, so a weaker one may go sooner, and the last ones later. A method that has no value for it is given r²SCAN+rVV10's in the fates. Those and the uptakes are a freshly dosed layer's, before any co-reactant. A star marks what is bound to the surface, and ·H a molecule or ligand that has taken up a hydrogen.", "rates": {"about": "Rates are by transition-state theory, from each named method's energies on r²SCAN+rVV10's structures, with a value for each temperature. The spread is the range of the methods' logarithms. rev-vdW-DF2 and optB88-vdW are close kin, so their agreement shows little. Gases are ideal, with their translation, rigid rotation, symmetry number and spin. Calculated vibrations are r²SCAN+rVV10's harmonic ones, of the whole molecule and of the surface's light atoms that it engages. A small imaginary one counts as real, and any under 50 cm⁻¹ is raised to that. Estimated vibrations come from a rule of ours, which turns a gas's rigid motions into soft vibrations and is fitted to calculated ones, so their prefactors are only typical ones. On 919 calculated states, most of them outside that fit, it misses the free energy's thermal part by 12% on average (about 13-fold in a rate at 280 °C), and by far more with bulky ligands, so it's shifted to match a like calculated state where there is one. For a bulky precursor that is bonded or reacting on an insulator's layer, that shift instead comes from fits of ours to how tightly its structure is held, made on about 4,000 calculated states. With each face left out in turn, they miss those states' thermal part by 5% on average (about threefold in a rate at 250 °C). They're less sure in the most crowded states, and at a top that is no saddle. On a conductor's layer the same fits are used, and are less sure, since they were made on insulators. They're corrected there by half of their mean miss on the clean face, for that precursor or else for others. Every site is taken to cover 0.2 nm², to match the calculated one, to ignore its neighbours and to trap each molecule that strikes it while it's empty. Desorption follows from that by detailed balance. “At once” marks a constant over kT/h, about 10¹³ s⁻¹, where this theory fails and no spread is given. A reaction's rate is how fast an unreacted site is converted for good, if that were its only reaction. A product can fall back until its by-product leaves, or until a further step uses it up, which is assumed to take a second. Only the time that a site spends unreacted is counted, so a rate can exceed that step's. A reaction with no barrier, whose product lies below the bound molecule, is taken straight from the gas, with no wait as that molecule, so its rate is an upper limit. A layer's group that leaves as a molecule counts as lost only once it's in the gas. An H atom that splits off an arriving molecule on a metal is assumed not to return. The rate includes the wait for a molecule, so it can't exceed the collisions, and methods that all reach that limit may still differ on the barrier. Tunnelling, other conformers and a weakly bound molecule's free gliding are left out, so the spread isn't the whole error. These are single steps on an ideal face, and not rates of growth.", "celsius": [150, 250, 350], "pressures_Pa": {"precursor": 10, "inhibitor": 100, "co-reactant": 100}}, "surfaces": {"Cu(111)": {"is": "bare Cu(111)", "work_function_eV": {"r²SCAN+rVV10": 4.94}}, "SiO₂": {"is": "amorphous SiO₂ with 4.1 OH per nm²", "note": "This is one patch of 1.5 nm² of one glass, whose sites differ from each other and from other patches'. It has strained small rings, and hollows about 5 Å deep.", "slab's_band_edges_from_the_vacuum_eV": {"r²SCAN+rVV10": {"highest_filled": -8.15, "lowest_empty": -1.93}, "HSE06-D3(BJ)": {"highest_filled": -9.09, "lowest_empty": -1.75}}}}, "precursor_on_the_clean_surfaces": {"Cu(111)": {"cell": "1.48 nm², 108 atoms before the gas, 3×3 k-points and 510 eV", "whole_molecule": {"held_by": "3 bonds between its Hf and the face's Cu and 2 bonds between its N and the face's Cu", "shortest_distances_Å": {"its Hf to the face's Cu": 3.02, "its N to the face's Cu": 2.22}, "its_most_stretched_bond": "Hf–N, by 4%", "bader_charge_of_the_bound_molecule_e": 0.11, "binding_energy_eV": {"r²SCAN+rVV10": -1.93, "rev-vdW-DF2": -1.32, "optB88-vdW": -1.54, "spread": "0.61 eV (32%)"}, "vibrations": "calculated", "desorption": {"log10_prefactor_per_second_at_250_C": 21.7, "log10_rate_constant_per_second": {"r²SCAN+rVV10": [-0.3, 3.9, 6.7], "rev-vdW-DF2": [9.7, 11.6], "optB88-vdW": [4.3, 7.7, 9.9]}}}, "fastest_reaction_by_r²SCAN+rVV10_at_250_C": {"equation": "Hf(NEtMe)₄ → C₁₂H₃₁HfN₄* + H*, by C–H scission", "doubts": ["Some of these results are doubtful; see the notes after them."], "sort": "scission of one of its C–H bonds", "lengths_at_its_top_Å": {"C–H, parting": 1.64}, "bader_charge_of_the_gas's_atoms_at_its_end_e": 0.3, "reaction_energy_eV": {"r²SCAN+rVV10": -1.64, "rev-vdW-DF2": -1.05, "optB88-vdW": -1.23, "spread": "0.59 eV (36%)"}, "vibrations": "calculated and estimated", "log10_prefactor_per_second_at_250_C": 13.6, "notes_on_the_results": {"doubts": ["By r²SCAN+rVV10 at 250 °C its H could return within a second, so its rate holds only if that H is carried off."]}}, "other_reactions": [{"equation": "Hf(NEtMe)₄ → Hf(NEtMe)₃* + NEtMe*", "doubts": ["Some of these results are doubtful; see the notes after them."], "r²SCAN+rVV10": {"reaction_energy_eV": -2.09}, "notes_on_the_results": {"doubts": ["At 250 °C its product mostly falls back.", "Its reaction energy is that of a lower form of the product, to which no way was calculated."]}}]}, "SiO₂": {"whole_molecule": {"held_by": "1 bond between its N and the face's Si, 1 bond between its Hf and the face's O and 1 hydrogen bond between its N and the face's H", "shortest_distances_Å": {"its N to the face's Si": 1.88, "its Hf to the face's O": 2.26, "its N to the face's H": 1.71}, "its_most_stretched_bond": "Hf–N, by 10%", "bader_charge_of_the_bound_molecule_e": 0.15, "binding_energy_eV": {"r²SCAN+rVV10": -1.71, "rev-vdW-DF2": -1.52, "optB88-vdW": -1.96, "HSE06-D3(BJ)": -1.72, "ωB97M-V": -1.78, "spread": "0.44 eV (26%)"}, "vibrations": "calculated", "desorption": {"log10_prefactor_per_second_at_250_C": 22.7, "log10_rate_constant_per_second": {"r²SCAN+rVV10": [4.2, 7.7, 10.1], "rev-vdW-DF2": [6.4, 11.6], "optB88-vdW": [1.2, 5.3, 8.1], "HSE06-D3(BJ)": [4.0, 7.6, 10.0], "ωB97M-V": [3.2, 7.0]}}}, "fastest_reaction_by_r²SCAN+rVV10_at_250_C": {"equation": "O–H* + Hf(NEtMe)₄ → O–Hf(NEtMe)₃* + HNEtMe, with further changes of bonds", "doubts": ["Some of these results are doubtful; see the notes after them."], "sort": "exchange of its NEtMe with the face's O–H", "reaction_energy_with_the_by_product_in_the_gas_eV": {"r²SCAN+rVV10": -2.05, "rev-vdW-DF2": -2.0, "optB88-vdW": -2.23, "HSE06-D3(BJ)": -2.17, "ωB97M-V": -2.01, "spread": "0.23 eV (11%)"}, "desorption_barrier_of_the_by_product_eV": {"rev-vdW-DF2": 1.27, "optB88-vdW": 1.49, "HSE06-D3(BJ)": 1.35, "ωB97M-V": 1.51}, "vibrations": "calculated", "notes_on_the_results": {"doubts": ["No barrier was found on the path to its product, so its rate is an upper limit.", "Bonds other than its own changed too, and the energies include that."]}}}}, "inhibitor_on_the_clean_surfaces": {"Cu(111)": {"cell": "0.88 nm², 64 atoms before the gas, 4×4 k-points and 540 eV", "whole_molecule": {"held_by": "no bond or hydrogen bond, going by distances", "shortest_distances_Å": {"its O to the face's Cu": 2.33}, "bader_charge_of_the_bound_molecule_e": -0.06, "binding_energy_eV": {"r²SCAN+rVV10": -0.81, "rev-vdW-DF2": -0.54, "optB88-vdW": -0.69, "spread": "0.27 eV (33%)"}, "vibrations": "calculated", "desorption": {"log10_prefactor_per_second_at_250_C": 16.5, "log10_rate_constant_per_second": {"r²SCAN+rVV10": [7.9, 10.6], "rev-vdW-DF2": [11.1, 12.2, 12.8], "optB88-vdW": [9.3, 10.7, 11.6]}}}, "fastest_reaction_by_r²SCAN+rVV10_at_250_C": {"equation": "Hacac → acac* + H*, by O–H scission", "doubts": ["Some of these results are doubtful; see the notes after them."], "sort": "scission of its O–H bond", "lengths_at_its_top_Å": {"O–H, parting": 1.39}, "vibrations": "calculated", "log10_prefactor_per_second_at_250_C": 12.7, "notes_on_the_results": {"doubts": ["By r²SCAN+rVV10 at 250 °C its H could return within a second, so its rate holds only if that H is carried off.", "Its reaction energy is that of a lower form of the product, to which no way was calculated."]}}, "other_reactions": [{"equation": "Hacac → C₅H₇O₂* + H*, by C–H scission"}]}, "SiO₂": {"whole_molecule": {"held_by": "1 hydrogen bond between its O and the face's H", "shortest_distances_Å": {"its O to the face's H": 1.67}, "bader_charge_of_the_bound_molecule_e": 0.05, "binding_energy_eV": {"r²SCAN+rVV10": -1.15, "rev-vdW-DF2": -1.07, "optB88-vdW": -1.32, "HSE06-D3(BJ)": -1.18, "ωB97M-V": -1.15, "spread": "0.25 eV (22%)"}, "vibrations": "calculated", "desorption": {"log10_prefactor_per_second_at_250_C": 18.1, "log10_rate_constant_per_second": {"r²SCAN+rVV10": [5.5, 7.9], "rev-vdW-DF2": [6.5, 8.7], "optB88-vdW": [3.5, 8.2], "HSE06-D3(BJ)": [5.1, 7.6, 9.3], "ωB97M-V": [5.5, 7.9, 9.6]}}}, "fastest_reaction_by_r²SCAN+rVV10_at_250_C": {"equation": "OH* + Hacac → acac* + H₂O", "doubts": ["Some of these results are doubtful; see the notes after them."], "sort": "condensation of its O–H with the face's O–H group", "lengths_at_its_top_Å": {"O–H, parting": 1.37, "Si–O, parting": 1.82, "H–O, forming": 1.07, "Si–O, forming": 1.77}, "desorption_barrier_of_the_by_product_eV": {"r²SCAN+rVV10": 0.53, "rev-vdW-DF2": 0.36, "optB88-vdW": 0.45, "HSE06-D3(BJ)": 0.33, "ωB97M-V": 0.49, "spread": "0.20 eV (38%)"}, "vibrations": "calculated", "log10_prefactor_per_second_at_250_C": 11.8, "notes_on_the_results": {"doubts": ["A stretch of its way has no located saddle, and a higher one may lie there."]}}, "other_reactions": [{"equation": "Hacac → acac* + H*, by O–H scission, opening one of the face's Si–O bonds", "notes_on_the_results": {"doubts": ["At 250 °C its product mostly falls back."]}}]}}, "inhibitor_layers": {"Cu(111)": {"form": "a layer of C₅H₇O₂ from Hacac, held by O–Cu bonds (Hacac → C₅H₇O₂* + ½ H₂)", "molecules_in_the_cell": 4, "molecules_per_nm2": 2.7, "height_Å": 4.5, "bonds_to_the_face": {"O–Cu": {"for_each_molecule": 3.8, "mean_Å": 2.13}}, "share_of_the_face_hidden_from_above": 0.86, "widest_opening_with_one_missing_Å": 4.9, "energy_of_adding_the_first_eV": {"r²SCAN+rVV10": -0.77, "rev-vdW-DF2": -0.24, "optB88-vdW": -0.4, "spread": "0.53 eV (69%)"}, "loss_by_H₂O": {"equation": "C₅H₇O₂* + H₂O → Hacac + OH*", "doubts": ["An estimate of a top's vibrations is raised by 0.13 eV at 500 K, which is the median excess of the calculated ones in like losses.", "Some of these results are doubtful; see the notes after them."], "reaction_energy_with_the_by_product_in_the_gas_eV": {"r²SCAN+rVV10": 0.63, "rev-vdW-DF2": 0.44, "optB88-vdW": 0.67, "spread": "0.23 eV (37%)"}, "vibrations": "calculated and estimated", "log10_rate_per_molecule_per_second": {"r²SCAN+rVV10": [-0.1, 1.2, 2.0], "rev-vdW-DF2": [1.9, 2.4, 2.6], "optB88-vdW": [-0.7, 0.8, 1.7], "spread": [2.6, 0.9]}, "notes_on_the_results": {"doubts": ["A constrained structure stands in for its transition state, so its rate is rough.", "This is of H₂O's binding. The face has rearranged under the bound molecule, in that 2 of its Cu–O bonds parted. The binding includes that, and no barrier to it was searched for."]}}}, "SiO₂": {"doubts": ["Some of these results are doubtful; see the notes after them."], "molecules_in_the_cell": 1, "molecules_per_nm2": 0.7, "height_Å": 4.3, "bonds_to_the_face": {"O–Si": {"for_each_molecule": 2.0, "mean_Å": 1.82}}, "hydrogen_bonds": {"the face's O–H to its O": {"for_each_molecule": 1.0, "mean_Å": 1.97}}, "share_of_the_face_hidden_from_above": 0.24, "widest_opening_from_above_Å": 8.0, "face's_protons_left_in_the_cell": {"O–H": 7}, "energy_of_adding_the_first_eV": {"r²SCAN+rVV10": -1.19, "rev-vdW-DF2": -1.0, "optB88-vdW": -1.19, "HSE06-D3(BJ)": -1.16, "ωB97M-V": -1.25, "spread": "0.25 eV (21%)"}, "notes_on_the_results": {"doubts": ["By r²SCAN+rVV10 this form wouldn't be taken up in 100 s at 100 Pa and then stay for a second, between 100 and 300 °C, so the layer may not form.", "The layer that we call full hides 24% of the face, not counting the face's own groups, and has an opening 8.0 Å wide. One more molecule can be added, and only our criterion on its energy stops the layer there."]}}}, "precursor_on_a_full_layer": {"Cu(111)": {"cell": "1.48 nm², with 164 atoms in the slab and its layer, 2×2 k-points and a cutoff of 540 eV", "doubts": ["Some of these results are doubtful; see the notes after them."], "whole_molecule": {"held_by": "bonding of its Hf to an inhibitor's O", "shortest_distances_Å": {"its Hf to an inhibitor's O": 2.27}, "height_of_its_Hf_above_the_undisturbed_layer's_highest_heavy_atom_Å": 1.8, "bader_charge_of_the_bound_molecule_e": 0.0, "binding_energy_eV": {"rev-vdW-DF2": -0.91}, "vibrations": "estimated", "desorption": {"log10_prefactor_per_second_at_250_C": 21.6, "log10_rate_constant_per_second": {"r²SCAN+rVV10": [8.0, 10.6, 12.4], "rev-vdW-DF2": [11.1, "at once", "at once"], "optB88-vdW": [5.3, 8.4, 10.5], "spread": [5.8, null, null]}}}, "notes_on_the_results": {"doubts": ["The search moved inhibitors by up to 3.7 Å across the face, and the energies include that. No barrier to those moves was calculated, so the layer may block more than this shows."]}}, "SiO₂": "It wasn't calculated, since this layer isn't shown to stay at any of these temperatures, by any of the methods."}, "precursor_on_a_layer_with_one_molecule_missing": {"SiO₂": "It wasn't calculated, since this layer isn't shown to stay at any of these temperatures, by any of the methods."}, "comparison": {"about": "These are calculated steps on ideal slabs, and no forecast of whether or where a film grows, even where the methods agree. A rule that we built on such steps called 22 of 50 published cases of selective deposition rightly (44%), where always saying “no selectivity” gets 25. What follows comes from the same states as the rates above. The precursor's uptake is how often an empty site gains it for at least a second. Where the bound molecule stays that long, every collision is assumed to count, less any that a calculated saddle before that state turns back. Otherwise it's the collisions times the chance of its likeliest reaction that leaves its central atom there. It has a range where a product can fall back or carry that atom off, or where the whole molecule, if it ignored its neighbours, would fill most sites but leaves within a second, as the further step that uses that state up takes a second or no time. Where r²SCAN+rVV10 has a by-product leave within that second, its calculated exit is the further step, and gives no range. By our own criterion the inhibitor stays where a lone molecule takes the layer's form within 100 s at 100 Pa, and then can't return to the gas within a second. A form that loses an H to a metal, or an acidic one to a bare metallic nitride's N or a metal's adsorbed O (whose hop to the metal is assumed), stays instead unless it's over 0.2 eV uphill in free energy, with that H adsorbed or gone as H₂ at 0.1 Pa, and always where we lack the H's energy. The layer is then taken to be complete, unless heat removes one of its molecules, or takes one over the top of a scission on a metal (other than a β hydrogen's), within a second, which may only thin it, and the precursor then has no rate. Nor has it where a form that wouldn't last crosses such a top, or loses one of two fragments other than H, sooner than it returns to the gas. Otherwise, where no form stays the surface is taken to be clean, though a few molecules may still break there, and where only another form does, whose layer wasn't calculated, the precursor has no rate. A layer is full by our own cut-off on what a further molecule gains, and a missing molecule's site is as it was before the inhibitor came. Further bonds, cross-links and reactions of a molecule's leftover ligands are left out, and only a few sorts of loss were searched. A form that has given off a by-product is assumed not to return, though on a hydroxylated oxide it might, by taking a neighbouring OH's proton.", "the_inhibitor's_fate": {"Cu(111)": {"note": "These leave out its decomposition, which has no calculated rate.", "r²SCAN+rVV10": ["stays unless it decomposes", "stays unless it decomposes", "stays unless it decomposes"], "rev-vdW-DF2": ["doesn't stay", "doesn't stay", "doesn't stay"], "optB88-vdW": ["reacts too slowly to stay", "stays only if its by-product can't return", "doesn't stay"]}, "SiO₂": {"r²SCAN+rVV10": ["reacts too slowly to stay", "doesn't stay", "doesn't stay"], "rev-vdW-DF2": ["reacts too slowly to stay", "doesn't stay", "doesn't stay"], "optB88-vdW": ["reacts too slowly to stay", "doesn't stay", "doesn't stay"], "HSE06-D3(BJ)": ["reacts too slowly to stay", "doesn't stay", "doesn't stay"], "ωB97M-V": ["reacts too slowly to stay", "reacts too slowly to stay", "doesn't stay"]}}, "log10_of_the_precursor's_uptake_on_Cu(111)_over_that_on_SiO₂": {"without the inhibitor": {"r²SCAN+rVV10": [0.0, 0.0, 0.0], "rev-vdW-DF2": [0.0, -0.4, -1.5], "optB88-vdW": [0.0, 0.0, -0.3], "spread": [0.0, 0.4, 1.5]}}, "at_250_C": {"the inhibitor": "By r²SCAN+rVV10, on Cu(111) the inhibitor stays unless it decomposes, and on SiO₂ it doesn't stay. On Cu(111) the layer's form lasts only if the H that it loses is carried off. On Cu(111) H₂O removes a better-held molecule of the layer in very roughly 10^-1 s (C₅H₇O₂* + H₂O → Hacac + OH*, +0.6 eV). What that leaves can differ from the calculated gap. On Cu(111) no rate is given for the layer's loss by heat. On SiO₂ the inhibitor would react in about 10^3.6 s, so a longer dose or a slightly lower barrier would leave some of it. By rev-vdW-DF2, on Cu(111) it doesn't stay.", "without the inhibitor": "By r²SCAN+rVV10, on Cu(111) the precursor is taken up by reacting (Hf(NEtMe)₄ → C₁₂H₃₁HfN₄* + H*, by C–H scission), at about 10^4 s⁻¹. On Cu(111) that holds only if the H that it loses doesn't return. On SiO₂ the precursor is taken up by reacting (O–H* + Hf(NEtMe)₄ → O–Hf(NEtMe)₃* + HNEtMe, with further changes of bonds), at about 10^4 s⁻¹. On SiO₂ DFT didn't search for a barrier on the way to that path's start, so the rate may be too high. Its calculated uptake is within tenfold on the two by all 3 methods. It's over 1 s⁻¹ on both by all 3 methods."}}, "run_times": {"about": "Measured hours of all the calculations that this pair draws on, most of which other records share. A card is a GPU.", "programs": ["dft", "dft", "PET-MAD-S 1.6.0", "dft-python", "simple-dftd3 1.7"], "r²SCAN+rVV10": {"core_hours": 2402.74}, "rev-vdW-DF2": {"core_hours": 297.94}, "optB88-vdW": {"core_hours": 214.62}, "HSE06-D3(BJ)": {"core_hours": 1.16, "card_hours": 0.07}, "ωB97M-V": {"core_hours": 5.47, "card_hours": 0.15}, "searches, and other runs": {"core_hours": 960.62, "card_hours": 0.33}}}